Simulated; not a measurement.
{"formula": "Cs3AuS2", "space_group": "R-3c", "property": "refractive index and optical absorption", "method": {"name": "r²SCAN+rVV10 by independent particles, moved to HSE06's gap, without excitons, local fields, phonons or spin–orbit coupling", "program": "dft", "known_error": "In our tests on 54 crystals with direct gaps over 1.2 eV, it missed the refractive index measured below the gap by 3% on average, while Abbe numbers were about a quarter too high, and absorption near the edge was often only half the measured."}, "notes": ["If p, d or f levels of Au form a band edge, spin–orbit coupling mixes them, which can brighten a weak or forbidden transition, though not one that parity forbids.", "The onsets share the error of HSE06's gap. In our tests on 150 semiconductors to which it gave 1 to 4 eV, HSE06 missed the measured gap by 0.3 eV on average, and was up to about 1 eV too narrow in ionic ones.", "The remaining notes are on the crystal's structure and ground state.", "The gap in r²SCAN+rVV10 is typically 20 to 30% too narrow, by our tests."], "caution": "Some of these results are doubtful; see the notes after them.", "values": {"refractive_index_at_long_wavelengths": 1.95, "electronic_permittivity": 3.79, "refractive_index_at_589_nm": 2.03, "refractive_index_at_589_nm_by_polarisation": {"across c": 1.93, "along c": 2.22}, "birefringence_at_long_wavelengths": 0.233, "birefringence_at_589_nm": 0.285, "abbe_number": 15, "onset_of_direct_absorption_at_1_per_μm_eV": 3.62, "onset_above_band_gap_eV": 0.41, "onset_of_direct_absorption_at_10_per_μm_eV": 3.9, "direct_absorption_at_589_nm_per_μm": 0, "efficiency_of_an_ideal_solar_cell_0.5_μm_thick_by_direct_absorption_percent": 0.9}, "structure": {"cell": {"a": 9.405, "c": 18.465}, "sites": [["Cs", "18e", 0.2822, 0, 0.25], ["Au", "6b", 0, 0, 0], ["S", "12c", 0, 0, 0.1254]], "relaxed_in": "r²SCAN+rVV10", "starting_structure": "a calculated one, made by putting other elements into a structure from the Materials Project or the Crystallography Open Database and relaxing it with the learned potential PET-OMat"}, "ground_state": {"method": "r²SCAN+rVV10", "program": "dft", "energy_above_hull_meV_per_atom": 0, "magnetic_order": "none"}, "notes_on_the_results": {"notes": ["Every transition is moved up by 0.67 eV, which makes the least direct gap 3.20 eV, as in HSE06. That is also its band gap.", "The transition across r²SCAN+rVV10's least direct gap, at Γ, is forbidden or nearly so: its Kane energy 2|p|²/m is under 0.01 eV. The first transition at that point whose mean Kane energy is 1 eV or more lies 0.99 eV higher.", "Direct absorption that is under 1 per μm, but can still matter in a thick piece, begins at the least direct gap of 3.20 eV.", "The polarisations' onsets lie close together: their spread, from where one reaches 1 per μm to where all do, is 0.01 eV.", "Up to 10 eV, the mean ε₂, smoothed by 0.1 eV, has peaks of 3.6 at 4.3 eV, 6.1 at 5.9 eV and 2.3 at 9.4 eV.", "Spin–orbit coupling, which is left out, narrows the least direct gap by 0.06 eV, and may move the onsets by as much."]}, "run_times": {"this_property": ["HSE06 single point with band energies (12 atoms, 3×3×3 k-mesh, bands at 3 k-points): 29 s on 16 vCPUs (Intel Xeon).", "r²SCAN+rVV10 single point with independent-particle optics (12 atoms, 50 k-points, 137 bands, k·p interpolation between the k-points): 34 s on 4 vCPUs (AMD EPYC).", "r²SCAN+rVV10 single point with independent-particle optics (12 atoms, 50 k-points, 1 k-point for the optics, 31 empty bands): 17 s on 4 vCPUs (AMD EPYC).", "Together these used 11 vCPU-minutes."]}}